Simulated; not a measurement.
{"formula": "Bi4Te3Se3", "space_group": "Cm", "property": "Seebeck coefficient against doping and temperature", "of": {"carriers": "electrons"}, "method": {"name": "Boltzmann equation at a constant relaxation time, on r²SCAN's bands with spin–orbit coupling and without rVV10", "program": "The DFT code and BoltzTraP2 26.3.1", "known_error": "In our tests on 18 doped crystals with gaps under 1 eV in r²SCAN, it missed 76 measured coefficients by 24 μV/K in the median, and nine in ten by under 100. Our checks add no k-points between the lines that a note describes, so a value can occasionally be off by several times what they show, above all where many bands cross near an edge, as in a supercell."}, "notes": ["The undoped values hang on the gap, and the coefficient above all on the assumption that electrons and holes have the same relaxation time.", "Each mass is that of one parabolic band with as many electrons and the same conductivity or Seebeck coefficient. Those are of the electrons alone, and count the undoped crystal's own among them.", "The values without an axis are for grains of all orientations side by side. In so low a symmetry the axes are the conductivity's principal ones, which are found anew at each doping and temperature.", "While one sign of carrier conducts, the coefficient depends on how the relaxation time changes with energy, and not on its length. The second set of values has scattering in proportion to the density of states, which in doped crystals missed measurements by more, nearly always falling short, and sometimes had the wrong sign.", "Doping only moves the Fermi level in the static crystal's bands, which is crude at 10²¹ per cm³. Phonon drag and polarons are left out, and whether the crystal can be so doped or so heated isn't calculated.", "The remaining notes are on the crystal's structure and ground state.", "The ground state's two gaps alone don't show whether spin–orbit coupling has inverted the bands.", "Without spin–orbit coupling, the gap in r²SCAN+rVV10 of a compound of Pb, Bi or Po can be far wider than the real one, as it is in PbTe and Bi₂Te₃.", "With spin–orbit coupling a gap in r²SCAN+rVV10 is usually too narrow, unless the bands are inverted, so it needn't be nearer the real one than the gap without."], "caution": "Some of these results are doubtful; see the notes after them.", "structure": {"cell": {"a": 20.549, "b": 4.264, "c": 7.378, "beta": 96.98}, "sites": [["Bi", "2a", 0, 0, 0], ["Bi", "2a", 0.1828, 0, 0.3901], ["Bi", "2a", 0.4979, 0, 0.4997], ["Bi", "2a", 0.6821, 0, 0.8997], ["Te", "2a", 0.4124, 0, 0.8071], ["Te", "2a", 0.7687, 0, 0.5904], ["Te", "2a", 0.9117, 0, 0.3011], ["Se", "2a", 0.092, 0, 0.6976], ["Se", "2a", 0.2568, 0, 0.0873], ["Se", "2a", 0.5904, 0, 0.1982]], "relaxed_in": "r²SCAN+rVV10", "starting_structure": "a calculated one from the Alexandria database"}, "values": {"net_doping_per_cm3": [1e+18, 1e+19, 1e+20, 1e+21], "seebeck_coefficient_microvolt_per_K": {"300 K": [-298, -176, -57, null], "600 K": [-30, -149, -102, null], "900 K": [-19, -56, -127, null]}, "seebeck_coefficient_with_scattering_by_density_of_states_microvolt_per_K": {"300 K": [-302, -127, -33, null], "600 K": [-178, -165, -61, null], "900 K": [-138, -137, -83, null]}, "seebeck_coefficient_by_axis_microvolt_per_K": {"best conducting": {"300 K": [-301, -174, -58, null], "600 K": [-49, -158, -101, null], "900 K": [-39, -73, -126, null]}, "second": {"300 K": [-310, -179, -58, null], "600 K": [-67, -168, -101, null], "900 K": [-53, -84, -127, null]}, "third": {"300 K": [-187, -152, -41, null], "600 K": [255, 74, -114, null], "900 K": [237, 198, -138, null]}}, "conductivity_over_relaxation_time_1e18_per_ohm_m_s": {"300 K": [0.14, 1.2, 9.3, null], "600 K": [1.1, 1.5, 8.8, null], "900 K": [3.4, 3.6, 8.5, null]}, "conductivity_over_relaxation_time_by_axis_1e18_per_ohm_m_s": {"best conducting": {"300 K": [0.2, 1.8, 14, null], "600 K": [1.6, 2.2, 13, null], "900 K": [4.8, 5.1, 12, null]}, "second": {"300 K": [0.18, 1.7, 13, null], "600 K": [1.5, 2.1, 13, null], "900 K": [4.5, 4.8, 12, null]}, "third": {"300 K": [0.023, 0.17, 0.73, null], "600 K": [0.29, 0.26, 0.83, null], "900 K": [0.96, 0.87, 1.1, null]}}, "undoped_seebeck_coefficient_microvolt_per_K": {"300 K": -7, "600 K": -9, "900 K": -15}, "undoped_seebeck_coefficient_with_scattering_by_density_of_states_microvolt_per_K": {"300 K": -278, "600 K": -177, "900 K": -138}, "undoped_seebeck_coefficient_by_axis_microvolt_per_K": {"best conducting": {"300 K": -26, "600 K": -29, "900 K": -35}, "second": {"300 K": -44, "600 K": -48, "900 K": -49}, "third": {"300 K": 276, "600 K": 272, "900 K": 241}}, "undoped_conductivity_over_relaxation_time_1e18_per_ohm_m_s": {"300 K": 0.065, "600 K": 1.1, "900 K": 3.4}, "undoped_conductivity_over_relaxation_time_by_axis_1e18_per_ohm_m_s": {"best conducting": {"300 K": 0.093, "600 K": 1.6, "900 K": 4.7}, "second": {"300 K": 0.084, "600 K": 1.4, "900 K": 4.4}, "third": {"300 K": 0.017, "600 K": 0.3, "900 K": 0.97}}, "undoped_carriers_of_each_sign_per_cm3": {"300 K": 3.2e+17, "600 K": 6.3e+18, "900 K": 2.4e+19}, "fermi_level_above_the_conduction_band_bottom_eV": {"300 K": [-0.04, 0.03, 0.18, null], "600 K": [-0.04, -0.01, 0.16, null], "900 K": [-0.02, 0.0, 0.14, null]}, "conductivity_mass_in_electron_masses": {"300 K": [0.24, 0.24, 0.3, null], "600 K": [0.27, 0.27, 0.32, null], "900 K": [0.31, 0.31, 0.35, null]}, "seebeck_mass_in_electron_masses": {"300 K": [0.37, 0.36, 0.42, null], "600 K": [0.38, 0.38, 0.4, null], "900 K": [0.4, 0.4, 0.41, null]}, "highest_power_factor_over_relaxation_time_1e10_W_per_m_K2_s": {"300 K": 3.8, "600 K": 9.6, "900 K": 19}, "doping_at_that_power_factor_per_cm3": {"300 K": 2e+19, "600 K": 6e+19, "900 K": 7e+20}, "seebeck_coefficient_at_that_power_factor_microvolt_per_K": {"300 K": -135, "600 K": -127, "900 K": -72}, "with_a_coefficient_of_at_least_100_microvolt_per_K": {"highest_power_factor_over_relaxation_time_1e10_W_per_m_K2_s": {"900 K": 15}, "doping_at_that_power_factor_per_cm3": {"900 K": 2e+20}, "seebeck_coefficient_at_that_power_factor_microvolt_per_K": {"900 K": -109}}, "gap_of_these_bands_eV": 0.18}, "ground_state": {"method": "r²SCAN+rVV10", "program": "dft", "energy_above_hull_meV_per_atom": 1, "magnetic_order": "none"}, "notes_on_the_results": {"notes": ["The undoped crystal's own electrons and holes change the coefficient by 10 μV/K or more up to 10¹⁸ per cm³ at 300 K, up to 10¹⁹ at 600 K and up to 10²⁰ at 900 K, and the second set's often at heavier doping and lower temperature too. Those values hang on the gap, and on giving electrons and holes the same relaxation time. r²SCAN usually makes a gap too narrow. HSE06 gives these bands a gap of 0.21 eV.", "The bands have a gap of 0.18 eV, against a gap of 0.51 eV without spin–orbit coupling.", "Within 0.3 eV of their bottom, the conduction bands have minima at a point near k = (0.24, 0, −0.02) (one valley, in one spin–orbit branch) and at Γ (one valley, in one spin–orbit branch, 0.02 eV higher). Here k is in the reciprocal axes of the conventional cell. Valleys with a barrier of under 15 meV between them count as one. Where the coupling parts the spins, a valley that is named for a point may lie beside it. Where two bands cross, the interpolation can make the crossing look like a valley.", "The sums count the calculated bands' states within 1.2 eV of the band edges, with BoltzTraP2's limit on the Fermi function's argument (fd._FD_XMAX) set to 60. For the second set, our script finds the mean squared velocity at each energy in bins of 0.005 meV, on up to eight randomly shifted k-meshes.", "BoltzTraP2 interpolated the bands from 1,333 k-points that symmetry leaves distinct, and misses further points near the edges by about 2 meV. The crystal's lattice planes lie up to 10.2 Å apart, so each k-point near a band edge was put on a line of 12 across the zone, at right angles to those planes. As a check, the sums were repeated with lines of half as many, and with a Fourier series that is smoother from one line to the next, and on a coarser mesh of the interpolated bands, each time with other random shifts. That changes the given tables of Seebeck coefficients and conductivities by 2% or less, with a coefficient's size taken as at least 86 μV/K and at most 500.", "A null Seebeck coefficient at one doping is where the Fermi level would lie over 0.5 eV beyond the gap, which wasn't calculated.", "The highest power factor is sought among the dopings of 10¹⁷ to 10²¹ per cm³ that give the coefficient the carriers' own sign, and leave the Fermi level within 0.5 eV of the gap. At 900 K it is still rising at one of those limits. At 900 K its coefficient is under 100 μV/K in size, so the carriers' own conduction of heat would leave a poor thermoelectric."]}, "run_times": {"this_property": ["r²SCAN single point, 2 runs (10 atoms): 12 s (36 k-points) and 26 s (135 k-points) on 4 vCPUs (AMD EPYC).", "r²SCAN single point with band energies (10 atoms, 100 k-points, bands at 127 k-points): 24 s on 16 vCPUs (AMD EPYC).", "r²SCAN single point with band energies (10 atoms, 100 k-points, bands at 5 k-points): 21 s on 4 vCPUs (AMD EPYC).", "r²SCAN+SOC single point with band energies, 4 runs (10 atoms, 60 k-points): from 51 s (bands at 40 k-points) to 2.1 min (bands at 213 k-points) on 16 vCPUs (AMD EPYC), summing to 5.8 min.", "r²SCAN+SOC single point with band energies, 4 runs (10 atoms, 60 k-points): from 3.4 min (bands at 224 k-points) to 5.7 min (bands at 223 k-points) on 16 vCPUs (Intel Xeon), summing to 19 min.", "BoltzTraP2, band interpolation and Boltzmann transport, 4 runs (10 atoms, 18 bands): from 45 s to 2.6 min (both of those: 1,333 irreducible k-points) on 4 vCPUs (Intel Xeon), summing to 6.2 min.", "BoltzTraP2, band interpolation and search for valleys (10 atoms, 18 bands, 445 irreducible k-points): 16 s on 4 vCPUs (AMD EPYC).", "Together these used 7.2 vCPU-hours."]}}